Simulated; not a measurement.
{"formula": "SrPt5Sb2", "space_group": "Immm", "property": "electric field gradients and quadrupole couplings", "method": {"name": "r²SCAN", "program": "dft", "known_error": "These runs use's own PAW data, which differ from the ground state's."}, "notes": ["The gradients are for atoms at rest. Vzz is the tensor's principal value of largest size. A coupling is the size of eQVzz/h, for the isotope's tabulated quadrupole moment Q (Stone, IAEA, INDC(NDS)-0833, 2021). A site's number counts its element's sites in the structure's order.", "Spin–orbit coupling is left out, which can move the gradients at and beside Pt and Sb. In our tests it moved some heavy elements' by next to nothing, and Bi's in Bi₂Se₃ by over half."], "caution": "Some of these results are doubtful; see the notes after them.", "values": {"sites": {"Sr": {"Vzz_1e21_V_per_m2": 5.54, "asymmetry": 0.09, "isotope": "87Sr", "quadrupole_coupling_size_MHz": 40.8, "highest_NQR_line_MHz": 6.8}, "Pt1": {"Vzz_1e21_V_per_m2": -2.37, "asymmetry": 0.58, "Vzz_axis": "along c (towards a neighbouring Sb)"}, "Pt2": {"Vzz_1e21_V_per_m2": -8.08, "asymmetry": 0.45, "Vzz_axis": "towards a neighbouring Pt"}, "Sb": {"Vzz_1e21_V_per_m2": 17.7, "asymmetry": 0.12, "isotope": "121Sb", "quadrupole_coupling_size_MHz": 232, "highest_NQR_line_MHz": 69.3}}}, "structure": {"cell": {"a": 4.174, "b": 7.245, "c": 10.639}, "sites": [["Sr", "2a", 0, 0, 0], ["Pt", "2d", 0.5, 0, 0.5], ["Pt", "8l", 0, 0.1925, 0.3679], ["Sb", "4j", 0.5, 0, 0.2531]], "relaxed_in": "r²SCAN", "starting_structure": "a calculated one from the Alexandria database"}, "ground_state": {"method": "r²SCAN", "program": "dft", "energy_above_hull_meV_per_atom": 107, "magnetic_order": "none"}, "notes_on_the_results": {"notes": ["By Löwdin's projections in the DFT code, Pt1's d orbitals hold 9.06 electrons, and dxy + dx²−y² − (dxz + dyz)/2 − dz² is +0.11, with z along the axis of Vzz; Pt2's d orbitals hold 9.12 electrons, and dxy + dx²−y² − (dxz + dyz)/2 − dz² is +0.12, with z along the axis of Vzz. These counts move charge from anions to cations, so they compare only between sites with like neighbours, and to about 0.03 electron. A positive imbalance makes Vzz more positive, but uneven p orbitals, which aren't counted, often outweigh it.", "The gradient at Pt1 and Pt2 is what is left of large parts that cancel.", "At Sr and Sb, a coarser mesh of k-points may change the gradient by up to a quarter, or by 0.04 × 10²¹ V/m² where it is small.", "We haven't compared a gradient at Pt1 and Pt2 with measurement, so the known error doesn't cover it."]}, "run_times": {"this_property": ["r²SCAN single point with electric field gradients (8 atoms, 2,400 k-points): 3.8 min on 4 vCPUs (Intel Xeon).", "r²SCAN single point with electric field gradients on a coarser k-mesh as a check (8 atoms, 1,215 k-points): 91 s on 4 vCPUs (Intel Xeon).", "r²SCAN single point (8 atoms, 540 k-points): 35 s on 4 vCPUs (Intel Xeon).", "Together these used 23 vCPU-minutes."]}}